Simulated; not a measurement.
{"formula": "SrNiHf2N4", "space_group": "Cmcm", "property": "orbital make-up of the electronic states", "method": {"name": "r²SCAN, with Löwdin's projections of the states", "program": "our DFT code", "known_error": "In our tests on 61 crystals, our DFT code and VASP agreed within 0.05 eV on a centre and 1 point on a share nine times in ten, but another choice of orbitals often changes a share by 10 to 60% of itself, and typically moves a centre by 0.1 eV, or by 0.3 for an early metal's d and 0.7 for a metal's p."}, "notes": ["Our DFT code projects the states on free atoms' orbitals, made orthogonal by Löwdin's method, and our own script averages over energy, so counts and shares are approximate.", "A shell's centre is the mean energy of the middle 80% of its filled states, over all its element's atoms, and its marks are the means around their 10% and 90% points. Its count includes its share of the bonds, so a formally empty shell has one too.", "What a shell has below the lowest energy that is counted, as in the 2s bands of N, O and F, is left out, so its count can be short.", "Energies are from the Fermi level, and states are counted down to −12 eV. A shell may have gaps between its marks, so its centre is a mean and needn't be a level. Weight in a distant band can pull a mark far out, and the centre too.", "Densities of states are of both spins, and are converged to about 5%, except beside narrow peaks and in dips. Those at the Fermi level are averaged over about 0.1 eV, so beside a steep edge they take in its tail.", "The rest of the states lies in shells that aren't named, such as most elements' outer s, or in no orbital, as between the atoms. Most metals' empty p shells aren't projected on, so their neighbours' counts and shares take in part of that weight.", "The empty d shell of Sr is projected on for the shares, and not for the counts.", "The d shell of Sr is wide enough to take in part of the neighbours' states, so its weight at the Fermi level can be too high.", "These states are calculated without spin–orbit coupling, which would split Hf 5d.", "The remaining notes are on the crystal's structure and ground state.", "r²SCAN can give a metal moments that are too large, or that the real one lacks, and can choose the wrong order."], "caution": "The crystal's structure or ground state is in some doubt; see the notes after the results.", "structure": {"cell": {"a": 3.284, "b": 11.01, "c": 11.249}, "sites": [["Sr", "4c", 0, 0.1008, 0.25], ["Ni", "4c", 0, 0.8316, 0.25], ["Hf", "8f", 0, 0.3655, 0.0525], ["N", "4a", 0, 0, 0], ["N", "4c", 0, 0.4213, 0.25], ["N", "8f", 0, 0.2587, 0.6043]], "relaxed_in": "r²SCAN", "starting_structure": "a calculated one from the Alexandria database"}, "values": {"filled_shells": {"Ni 3d": {"electrons_per_atom": 8.4, "centre_eV": -3.04, "lower_mark_eV": -5.6, "upper_mark_eV": -0.8}, "Hf 5d": {"electrons_per_atom": 2.1, "centre_eV": -4.06, "lower_mark_eV": -6.0, "upper_mark_eV": -1.8}, "N 2p": {"electrons_per_atom": 4.3, "centre_eV": -3.78, "lower_mark_eV": -5.8, "upper_mark_eV": -1.3}}, "states_at_the_fermi_level_per_eV_per_atom": 0.12, "mean_states_per_eV_per_atom_in_ranges_from_the_fermi_level": {"−1.5 to 0 eV": 0.44, "−0.3 to 0 eV": 0.16, "0 to 0.3 eV": 0.19, "0 to 1.5 eV": 0.2}, "shares_at_the_fermi_level_percent": {"Ni 3d": 47, "N 2p": 37, "Hf 5d": 9, "Sr 4d": 3, "the rest": 4}, "states_at_the_fermi_level_per_eV_per_atom_of_its_element": {"Sr 4d": 0.033, "Ni 3d": 0.47, "Hf 5d": 0.043, "N 2p": 0.091}}, "ground_state": {"method": "r²SCAN", "program": "our DFT code", "energy_above_hull_meV_per_atom": 31, "magnetic_order": "antiferromagnetic"}, "notes_on_the_results": {"notes": ["Within 1.5 eV of the Fermi level the density of states, per eV and atom and averaged over about 0.1 eV, is highest (0.83) at −1.20 eV. It stays above half of that from −1.58 to −0.78 eV, which reaches beyond those 1.5 eV. Within 1.5 eV of the Fermi level it is lowest (0.058) at +1.15 eV.", "The remaining notes are on the crystal's structure and ground state.", "Without a U, r²SCAN may turn an insulating nitride with moments into a metal: in our tests HSE06 opened a gap of over 0.3 eV in 12 of 40 such metals."]}, "run_times": {"this_property": ["Our DFT code, r²SCAN single point with density of states, 2 runs (16 atoms, 484 k-points, 2,646-point k-mesh for the density of states, spin-polarised): 4.6 to 5.8 min each on 16 vCPUs (AMD EPYC).", "Of these, the runs added for the analysis of the shells (methods run: r²SCAN) used 94 vCPU-minutes.", "Of these, the runs added for the analysis of the Fermi level (methods run: r²SCAN) used 74 vCPU-minutes.", "A calculation may also rest on runs that weren't added for it."]}}